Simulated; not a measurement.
{"stack_from_the_bottom_up": "RuAl(110) | about 7.5 Si atoms per nm² | RuAl(110)", "subject": "The electrical resistance and the adhesion of a join that holds foreign atoms, such as an etch, a precursor or the air leaves, as at the floor of a via in a chip's wiring.", "series": ["Conductors on both sides of about 7.5 Si atoms per nm² (what changes is the conductor)", "About 7.5 foreign atoms per nm² between two crystals of RuAl(110) (what changes is their element)"], "method": {"structure": "Plane-wave PAW r²SCAN in our DFT code, at 0 K, with a smooth cutoff centred on 450 eV and no spin–orbit coupling. The slab has 109 atoms and 63 Å², with vacuum beyond it and a dipole correction. Its crystals share one plane lattice, at which each bulk was relaxed along the normal. Each lead's outer planes keep that bulk's spacing, and the upper ones move as one block. The rest was relaxed with 12 k-points in the plane and 0.2 eV of Gaussian smearing, without spin.", "search": "The learned potentials PET-MAD-XS and PET-MAD proposed forms, in 1,305 relaxations and short anneals. Those varied each crystal's translation and twin, the foreign atoms' places, those of a compound's unlike atoms, and the number of each lead's atoms at its face (by whole formula units), which come from or go to its bulk. 2 of 4 independent searches ended within 0.01 J/m² of PET-MAD's lowest. r²SCAN relaxed 14 forms, and the lowest that kept both leads' crystals whole is given, whose start PET-MAD had put 0.03 J/m² over its own. The faces, their orientation and the repeat were chosen, and the foreign atoms were kept at the join and from forming a gas's molecules, so their loss wasn't tried.", "resistance": "Landauer transmission at zero bias between two semi-infinite perfect crystals, from plane-wave PAW DFT in our DFT code, in r²SCAN, PBEsol and LAK (the meta-GGA of Lebeda, Aschebrock and Kümmel), all on one structure. The junction's potential comes from a slab of 209 atoms, with about 15 Å or more of each crystal, k-points that span 38 Å or more, a Gaussian smearing of 0.1 eV and no search for lower electronic states. Each crystal's potential comes from a bulk run of its own. The plane waves fade out smoothly around 450 eV in r²SCAN, 360 eV in PBEsol and 570 eV in LAK. The conductance per area, G, is averaged over the electrons' energies at 300 K, with the atoms at rest, and is summed over 86 inequivalent k-points in r²SCAN, on a fixed mesh of 14×12. With G₁ and G₂ the perfect crystals' ballistic conductances, the specific resistance is 1/G − (1/G₁ + 1/G₂)/2, a formula that takes the arriving electrons' directions to be randomised. 1 fΩ m² is 10⁻¹⁵ Ω m².", "adhesion": "The work of separation is the least that was found for a cut at the join, with the foreign atoms free to take any place on either face, so a fast crack may need more. The leads' atoms only relax after each such move, though that can rebuild a face. None comes from or goes to the bulk on parting, so the faces keep any vacancies of the join. The potentials relaxed 686 partings, and r²SCAN their best 6. Those came from two independent searches, whose works differed by 0.17 J/m² (4.0%). They tried other places for the foreign atoms only in cuts that ran among them or within about a plane of the nearest, though then from any depth, and only relaxed the other cuts. Each half keeps the stack's plane lattice, and was shaken and relaxed by r²SCAN, with no other search for reconstructions. The energies are single points with 26 k-points and 0.15 eV of smearing, extrapolated to none, each with a search for lower electronic states, which tries other magnetic orders in r²SCAN only. PBEsol and RPBE use r²SCAN's structures, scaled evenly to their own mean volume of the two leads."}, "checks_and_errors": {"resistance": "This method missed its lab check. On sharp joins of 27 pairs of elemental metals, the main method differed from the resistances measured in cold, mostly sputtered multilayers by a factor of 1.8 on average, with 16 too high, and several off by over threefold. A magnet counted by a quarter of the sum of its two spins' resistances. Without the 4 pairs that mix most in those samples the mean factor was 1.6. Where two pairs' measurements differ by over 75%, it ordered them rightly 83% of the time. Through a layer of h-BN it was many orders of magnitude under the one measurement, whose transferred sheet may not have been in clean contact. We found no usable measurement for a conducting liner, a residue or a compound's join. As a second code, SIESTA with TBtrans repeated 88 of our smaller junctions in PBEsol, on the same structures and by the same formula. Of those, 53 had a liner or residue, and 81 were drawn at random. It gave no result on 2 more. It hadn't finished 2 more. Our DFT code's whole resistance differed from SIESTA's by a median 1.9%, and by at most 17%.", "adhesion": "Works of adhesion missed our lab check, on 12 similar pairs, nearly all with Cu. Clean cells at 0 K differed from the measurements, most of which were made hot, by 99% of their size on average (10 too high).", "our_tests_of_these_stacks": "In 12 stacks, longer leads with refined k-points moved the resistance by under 4%, but by 9% through graphene. In eight, denser k-points moved the work by under 1%. The structure is far less sure. Nearly tied forms have differed twofold in resistance. In ten such joins a repeat of 1.6 to 2 times the area, with nearly the same amount, changed the resistance by a median 11% and by up to 33%. It changed the work by a median 11% and by up to 43%, except that the weakest join's doubled. Those changes include any misses of the searches. In 12 drawn at random, a search of twice the effort from another seed ended over 0.01 J/m² lower twice and higher twice, by up to 0.09 J/m² (about 4% of a typical work). ", "limits": "A join with foreign atoms is in the lowest form that was found with the conductors' faces free to rearrange, and not as a process would leave it. Leads of one conductor are aligned or twinned, so their clean join has no ordinary grain boundary and little or no resistance, whereas two conductors' has its own. The repeat is too small for wide islands. Semilocal functionals can make an oxide or a halide conduct too well."}, "layers_in_r²SCAN": {"lower RuAl": {"crystal": "CsCl type", "surface_cells": 5, "principal_strains_in_the_plane_percent": [0.0, 0.0], "strain_along_the_normal_percent": 0.0}, "Si": {"atoms": {"Si": 5}, "atoms_per_nm2": 7.9, "range_of_their_heights_A": 0.0}, "upper RuAl": {"crystal": "CsCl type", "surface_cells": 5, "principal_strains_in_the_plane_percent": [0.0, 0.0], "strain_along_the_normal_percent": 0.0, "least_angle_between_its_closest_rows_and_those_of_the_crystal_below_deg": 0}, "the_conductor's_atoms_at_the_join_beyond_two_perfect_faces": 4}, "resistance": {"by_method": {"r²SCAN": {"specific_resistance_fOhm_m2": 1.66, "conductance_per_fOhm_m2": 0.4167, "perfect_crystal's_ballistic_conductance_per_fOhm_m2": 1.36, "percent_of_channels_reflected": 69.3, "change_in_the_resistance_on_every_other_k_point_percent": -0.9}, "PBEsol": {"specific_resistance_fOhm_m2": 1.64, "conductance_per_fOhm_m2": 0.4208, "perfect_crystal's_ballistic_conductance_per_fOhm_m2": 1.36, "percent_of_channels_reflected": 69.2, "change_in_the_resistance_on_every_other_k_point_percent": 0.2}, "LAK": {"specific_resistance_fOhm_m2": 1.69, "conductance_per_fOhm_m2": 0.4122, "perfect_crystal's_ballistic_conductance_per_fOhm_m2": 1.35, "percent_of_channels_reflected": 69.6, "change_in_the_resistance_on_every_other_k_point_percent": -1.2}}, "range_across_methods_as_percent_of_their_mean": 2.6, "what_it_adds_to_a_via_of_10_by_10_nm_in_r²SCAN_ohm": 16.6}, "adhesion": {"the weakest cut": {"work_of_separation_J_m2": {"r²SCAN": 4.16, "PBEsol": 4.33, "RPBE": 3.49}, "Si_atoms_on_each_half": {"lower": 4, "upper": 1}, "outer_layers_of_each_relaxed_half_ending_at_its_face": {"lower": "5 Al + 5 Ru / 5 Al + 5 Ru / 4 Si + 3 Ru + 2 Al", "upper": "5 Al + 5 Ru / 5 Al + 4 Ru + 1 Si"}, "work_functions_of_the_parted_faces_in_r²SCAN_eV": {"lower half": 4.78, "upper half": 4.74}}}, "other_low_forms": [{"r²SCAN_energy_over_the_given_form_J_m2": 0.017, "r²SCAN_specific_resistance_fOhm_m2": 1.46}, {"r²SCAN_energy_over_the_given_form_J_m2": 0.127, "r²SCAN_specific_resistance_fOhm_m2": 1.54}], "with_copper_for_comparison": {"Cu(111) | about 7.5 Si atoms per nm² | Cu(111)": {"specific_resistance_fOhm_m2": {"r²SCAN": 0.29, "PBEsol": 0.276, "LAK": 0.309}, "work_of_separation_J_m2": {"r²SCAN": 2.47, "PBEsol": 2.7, "RPBE": 1.8}, "notes": ["On parting, 8 Cu of the leads moved by over 1 Å (up to 1.5), and the work includes whatever that rebuilding gains."]}}, "bonds_and_charges_in_r²SCAN": {"Si": {"its_atoms": {"Si": {"atoms": 5, "mean_bader_charge_e": 0.55, "mean_hirshfeld_moment_muB": 0.0}}, "their_neighbours": {"Si-Al": {"shortest_A": 2.58, "within_2.78_A": {"for_each_atom": 1.2, "mean_A": 2.68}}, "Si-Si": {"shortest_A": 2.67}, "Si-Ru": {"shortest_A": 2.39, "within_3.07_A": {"for_each_atom": 5.6, "mean_A": 2.43}}}, "the_leads'_atoms_within_its_range_of_heights": {"Ru": {"atoms": 2, "mean_bader_charge_e": -1.82, "mean_hirshfeld_moment_muB": 0.0}, "Al": {"atoms": 1, "mean_bader_charge_e": 1.53, "mean_hirshfeld_moment_muB": 0.0}}, "the_leads'_atoms_that_it_touches_beyond_that_range": {"Al": {"atoms": 5, "mean_bader_charge_e": 1.97, "mean_hirshfeld_moment_muB": 0.0}, "Ru": {"atoms": 10, "mean_bader_charge_e": -1.95, "mean_hirshfeld_moment_muB": 0.0}}}, "the leads' deeper relaxed planes": {"lower RuAl": {"Al": {"atoms": 10, "mean_bader_charge_e": 2.11, "mean_hirshfeld_moment_muB": 0.0}, "Ru": {"atoms": 10, "mean_bader_charge_e": -2.27, "mean_hirshfeld_moment_muB": 0.0}}, "upper RuAl": {"Ru": {"atoms": 10, "mean_bader_charge_e": -2.27, "mean_hirshfeld_moment_muB": 0.0}, "Al": {"atoms": 10, "mean_bader_charge_e": 2.11, "mean_hirshfeld_moment_muB": 0.0}}}, "net_bader_charge_e_per_nm2": {"Si": 4.4}}, "notes": ["From the bottom up, the repeat's layers of atoms around the Si are 5 Al + 5 Ru / 5 Al + 5 Ru / 5 Si + 2 Al + 2 Ru / 5 Al + 5 Ru / 5 Al + 5 Ru, with 2.1, 2.0, 2.0 and 2.1 Å between their mean heights. The plane there that the fewest bonds between the leads' atoms cross has 54% as many as in the lower crystal, counting a bond as fading from 2.66 to 2.97 Å.", "On parting, 1 Al + 1 Ru of the leads moved by over 1 Å (up to 2.8), and the work includes whatever that rebuilding gains.", "r²SCAN found moments of up to 0.3 μB in the stack, 0.4 μB in the lower half and 0.4 μB in the upper half, counting the slab's far faces. The other methods' single points lost them, so those moments may be an artefact of r²SCAN."], "structure": {"about": "The relaxed slab. Its first 20 atoms and its next 20 are perfect crystal, which the lower and the upper lead continue.", "cell_A": [[7.3069, 0.0, 0.0], [2.4356, 8.6113, 0.0], [0.0, 0.0, 35.0]], "atoms_A": [["Al", 7.307, 2.583, 8.609], ["Al", 2.436, 6.028, 8.609], ["Al", 2.436, 0.861, 8.609], ["Al", 4.871, 4.306, 8.609], ["Al", 7.307, 7.75, 8.609], ["Ru", 4.871, 1.722, 8.609], ["Ru", 7.307, 5.167, 8.609], ["Ru", 0.0, 0.0, 8.609], ["Ru", 2.436, 3.445, 8.609], ["Ru", 4.871, 6.889, 8.609], ["Al", 6.089, 0.861, 6.5], ["Al", 1.218, 4.306, 6.5], ["Al", 3.653, 7.75, 6.5], ["Al", 3.653, 2.583, 6.5], ["Al", 6.089, 6.028, 6.5], ["Ru", 3.653, 0.0, 6.5], ["Ru", 6.089, 3.445, 6.5], ["Ru", 8.525, 6.889, 6.5], ["Ru", 1.218, 1.722, 6.5], ["Ru", 3.653, 5.167, 6.5], ["Ru", 4.874, 1.725, 25.372], ["Ru", 4.874, 6.892, 25.372], ["Ru", 2.438, 3.447, 25.372], ["Ru", 0.002, 0.003, 25.372], ["Ru", 7.309, 5.169, 25.372], ["Al", 2.438, 0.864, 25.372], ["Al", 2.438, 6.03, 25.372], ["Al", 7.309, 2.586, 25.372], ["Al", 7.309, 7.753, 25.372], ["Al", 4.874, 4.308, 25.372], ["Ru", 3.656, 0.003, 27.481], ["Ru", 3.656, 5.169, 27.481], ["Ru", 1.22, 1.725, 27.481], ["Ru", 8.527, 6.892, 27.481], ["Ru", 6.091, 3.447, 27.481], ["Al", 3.656, 7.753, 27.481], ["Al", 1.22, 4.308, 27.481], ["Al", 6.091, 0.864, 27.481], ["Al", 6.091, 6.03, 27.481], ["Al", 3.656, 2.586, 27.481], ["Al", 3.654, 7.75, 14.734], ["Al", 3.655, 2.569, 14.901], ["Al", 6.166, 5.994, 14.743], ["Al", 6.014, 0.895, 14.743], ["Al", 1.218, 4.32, 14.901], ["Ru", 8.572, 6.956, 15.083], ["Ru", 1.177, 1.67, 15.232], ["Ru", 3.696, 5.219, 15.231], ["Ru", 6.043, 8.545, 15.084], ["Ru", 6.09, 3.445, 14.997], ["Al", 2.447, 6.022, 12.84], ["Al", 2.425, 0.866, 12.84], ["Al", 4.866, 4.309, 12.832], ["Al", 7.307, 7.75, 12.807], ["Al", 7.313, 2.58, 12.832], ["Ru", 7.339, 5.152, 12.786], ["Ru", 7.297, 0.01, 12.805], ["Ru", 2.436, 3.444, 12.895], ["Ru", 4.882, 6.878, 12.805], ["Ru", 4.84, 1.736, 12.787], ["Al", 1.233, 4.295, 10.703], ["Al", 3.653, 7.75, 10.699], ["Al", 3.638, 2.593, 10.703], ["Al", 6.092, 6.026, 10.693], ["Al", 6.086, 0.862, 10.693], ["Ru", 6.089, 3.444, 10.711], ["Ru", 8.53, 6.886, 10.709], ["Ru", 1.219, 1.727, 10.721], ["Ru", 3.652, 5.161, 10.721], ["Ru", 3.648, 0.002, 10.709], ["Ru", 8.573, 6.957, 18.897], ["Ru", 6.09, 3.445, 18.984], ["Ru", 6.044, 8.545, 18.898], ["Ru", 3.696, 5.22, 18.75], ["Ru", 1.178, 1.671, 18.75], ["Al", 6.166, 5.995, 19.238], ["Al", 3.656, 2.569, 19.08], ["Al", 3.655, 7.751, 19.247], ["Al", 1.218, 4.321, 19.08], ["Al", 6.015, 0.896, 19.238], ["Ru", 7.34, 5.154, 21.195], ["Ru", 4.841, 1.737, 21.195], ["Ru", 4.883, 6.879, 21.176], ["Ru", 2.437, 3.445, 21.086], ["Ru", 7.298, 0.012, 21.176], ["Al", 4.867, 4.31, 21.149], ["Al", 2.426, 0.867, 21.141], ["Al", 2.448, 6.024, 21.141], ["Al", 7.314, 2.581, 21.149], ["Al", 7.308, 7.751, 21.174], ["Ru", 6.091, 3.446, 23.27], ["Ru", 3.65, 0.004, 23.272], ["Ru", 3.654, 5.163, 23.26], ["Ru", 1.221, 1.729, 23.26], ["Ru", 8.531, 6.888, 23.272], ["Al", 3.64, 2.595, 23.278], ["Al", 3.655, 7.752, 23.283], ["Al", 1.235, 4.297, 23.278], ["Al", 6.088, 0.864, 23.289], ["Al", 6.094, 6.028, 23.289], ["Ru", 7.152, 5.282, 16.991], ["Si", 7.308, 7.751, 16.991], ["Si", 2.692, 1.086, 16.991], ["Si", 2.181, 5.803, 16.99], ["Si", 4.888, 4.032, 16.991], ["Si", 7.292, 2.858, 16.991], ["Al", 4.901, 6.821, 16.99], ["Ru", 5.028, 1.608, 16.991], ["Al", 7.279, 0.069, 16.991]]}, "run_times": ["r²SCAN relaxation of a bulk crystal, in our DFT code (2 atoms): 8 s on 16 vCPUs (AMD EPYC).", "r²SCAN relaxation of the bulk crystals on their common plane lattice, in our DFT code (2 atoms): 12 s on 16 vCPUs (AMD EPYC).", "search for the stack's forms with the learned potentials PET-MAD-XS and PET-MAD, 4 runs (109 atoms): 1,723 to 4,382 s each on 16 vCPUs (AMD EPYC).", "r²SCAN relaxation of the stack, in our DFT code, 14 runs (105 to 111 atoms): 180 to 433 s each on 16 vCPUs (AMD EPYC, Intel Xeon).", "r²SCAN single point of a strained bulk crystal, in our DFT code (2 atoms): 20 s on 16 vCPUs (AMD EPYC).", "r²SCAN single point, in our DFT code, 3 runs (109 atoms): 55 to 56 s each on one H100.", "search for the weakest cut with the learned potentials PET-MAD-XS and PET-MAD, 2 runs (109 atoms): 229 to 270 s each on 16 vCPUs (AMD EPYC, Intel Xeon).", "r²SCAN relaxation of one of the parted halves, in our DFT code, 12 runs (50 to 59 atoms): 34 to 125 s each on 16 vCPUs (AMD EPYC, Intel Xeon).", "r²SCAN single point, in our DFT code, 2 runs (50 to 59 atoms): 742 to 822 s each on 16 vCPUs (Intel Xeon).", "PBEsol relaxation of a bulk crystal, in our DFT code (2 atoms): 9 s on 16 vCPUs (AMD EPYC).", "PBEsol single point, in our DFT code, 2 runs (50 to 59 atoms): 93 to 109 s each on 16 vCPUs (AMD EPYC).", "RPBE relaxation of a bulk crystal, in our DFT code (2 atoms): 11 s on 16 vCPUs (AMD EPYC).", "RPBE single point, in our DFT code, 2 runs (50 to 59 atoms): 101 to 121 s each on 16 vCPUs (AMD EPYC).", "PBEsol single point, in our DFT code (109 atoms): 15 s on one H100.", "RPBE single point, in our DFT code (109 atoms): 17 s on one H100.", "r²SCAN transmission in our DFT code, 3 runs (209 atoms): 65 to 74 s each on one H100.", "PBEsol transmission in our DFT code (209 atoms): 55 s on one H100.", "LAK transmission in our DFT code (209 atoms): 85 s on one H100."]}